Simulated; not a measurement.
{"film": "NiAl", "face": "NiAl(100)", "precursor": "Ni(dmap)2", "co_reactants": ["Al(CH3)2Cl", "H2"], "abbreviations": {"Hdmap": "1-dimethylamino-2-propanol, C5H13NO", "dmap": "1-dimethylamino-2-propoxide, C5H12NO"}, "about": "A calculated cycle of thermal atomic layer deposition (ALD), in growth on one face of the film itself, so it says nothing of nucleation on another material. Its values are calculated, and use a measurement only where they say so. The precursor and the process may never have been tried, and volatility wasn't calculated. * marks an adsorbed species, (g) a gas and (s) a solid. Formulas show which atoms are joined, and no multiple bonds.", "caveat": "In rev-vdW-DF2's tests of this slab with Cl, CO and an adatom, a finer k-mesh than the energies' moved an energy of adsorption by up to 0.02 eV (1.4%), a wider cell (where the site was the same) by 0.007 eV (0.4%), and more held layers by 0.03 eV (1.9%), where the percentages are of those energies' mean size.", "series": ["Thermal ALD on NiAl(100) with Al(CH3)2Cl and then H2, in which the metal's precursor changes", "Thermal ALD on NiAl(100) from Ni(dmap)2, in which the co-reactant changes", "Thermal ALD from Ni(dmap)2 and Al(CH3)2Cl and then H2, in which the film or its face changes"], "conditions": "Ni(dmap)2 at 10 Pa for 2 s, then Al(CH3)2Cl at 100 Pa for 10 s, then H2 at 100 Pa for 10 s, each followed by 5 s in vacuum. Single Al(CH3)2Cl units are in equilibrium with larger molecules, which are taken to land as such units with no barrier.", "method": {"slab": "The slab was cut from the crystal at rev-vdW-DF2's lattice (a = 2.881 Å), and is 8.6 Å thick, with its lowest 57% of atoms held and Al outermost. In rev-vdW-DF2 its surface energy is 26% above that of the lowest face that was tried, (110), at chemical potentials midway between those of the film's equilibria with its two neighbouring solids.", "dft": "Plane-wave PAW DFT in our DFT code. Each adsorbed fragment and each step was calculated alone on a slab about 11 to 14 Å wide. Learned potentials proposed poses and paths, and rev-vdW-DF2 gave the structures and the adsorbates' harmonic vibrations. r²SCAN+rVV10, optB88-vdW and RPBE are single points on those. optB88-vdW is close kin to rev-vdW-DF2, so their agreement shows little. RPBE has no dispersion, and can leave a molecule unbound on those structures, which acts as a false barrier to its landing, so its kinetics means little for bulky precursors.", "network": "The steps were listed by rule: the loss of each ligand, the scissions of small fragments, chosen transfers of H and of ligands, and the ways to volatile products. A step outside that list may be faster. A metal complex or silane that any of our cycles doses is taken only in the pose in which it lands, even where a step makes it on the face. Some have a form that is lower by 0.2 to about 2 eV, so such a step can be far too slow. A larger ligand breaks down only by the one or two routes that a rough search with the learned potential PET-MAD found easiest, and takes H in one order. That choice matters: for one Ru precursor, adding other cycles' carbon fragments cut the growth 7 to 600 times, and the precursor's own deposition thousands of times. The co-reactant by itself runs on all this cycle's steps, which depend on the precursor's ligands, so its own deposit, and whether growth counts as self-limited, can differ greatly between cycles on one face.", "rates": "Harmonic transition-state theory, on the adsorbates' own modes less a saddle's lowest, with those under 50 cm⁻¹ raised to that, and ideal gases with their full entropy. There's no tunnelling, and equivalent paths count once. Diffusion and a molecule's landing in its adsorbed state are assumed to have no barrier. An atom joins or leaves a solid, with no barrier, as a bare adatom. On a flat face a lone one usually lies well above the solid, so the last ligand may leave more easily at a real step or island. A metal atom can also do so with one of the face's O, as at a kink, and in a further run with one halogen. Either can give etching, which may or may not be real. Where DFT's layers of a compound film's own elements, or of Al or Zn, gather into islands, atoms also pass straight between those and the solids, which can speed etching as well as growth, though a step's values are a lone adatom's. Other atoms first have to leave theirs.", "simulation": "Our own mean-field rate equations, with 15 sites a nm² and nothing fitted to measurements, ran from the clean face for up to 100 cycles. Residues can go on building up for thousands, so even a growth that isn't marked as still changing may later fall, or stop. By-products never return, one with a metal, Si or B but no C or H leaves no faster than its vapour pressure in that functional allows (where it isn't also a reactant, and the calculated solids and 100 Pa of O2 can make it up; RPBE's is often many powers of ten above the others', and can give false etching), and the face keeps its structure. In a cycle, residues stay on top and block the face, and a solid that their chemical potentials favour is only noted. The precursor was also run by itself, on the steps that all its cycles on this face share, and once more with its metal's carbides, nitrides, oxides and phosphides free to grow and one atomic layer of the film within reach. Any carbon of its own can also become graphite, with no barrier, in a third such run, and in no other. In those three its own O, and its N except on a nitride, are crowded as its other fragments are. No other solid has a surface of its own, so the model can miss the growth of an oxide that ends a real window. The cycles ended sooner only where they repeated exactly, or were very slow to integrate. Any others are marked as still changing if their deposit varied by over 5% plus 0.005 atoms a nm² in the last 30, unless they swing. A swing's mean can depend on the time steps. The metal and each calculated compound of the film's two elements can grow, with no barrier to nucleation or to mixing, though a bare metal atom reaches a compound only through its pure solid, and one atomic layer of the earlier film can react in each cycle, or in the whole of a reactant's run by itself. Many windows rest on that depth. Bare foreign adatoms that are under 1e-20 a site name no solid, unless the face also holds islands of them, or bare carbon chains.", "crowding": "A fragment's binding weakens as in DFT's layers of it, or of one with the same two or more atoms other than H, and steeply beyond the densest, which a small cell can make too sharp for a large ligand. Any other, and NH3, is raised by the layer's spreading pressure times its van der Waals footprint, and if it's volatile by at most its binding. Any attraction in DFT's layers is left out, unless single atoms gather into islands. A gas with a calculated vapour pressure counts as volatile above 1e-4 Pa, a sharp switch that can itself start or stop the growth. Only this cycle's own layers lend their curves, so another cycle on this face may crowd the same fragment differently. A molecule that may lie on top of the layer takes almost no room, so one that evaporates slowly can pile up past a layer. A metal complex's saddle is raised as its reactants are, and any other by the mean of its two sides. There are no hydrogen bonds between unlike species, so NH3 and H2O are hindered too much. In 5678 of our rev-vdW-DF2 calculations of a fragment or a saddle in a layer of another, made after this rule was chosen, the mean rise was 0.52 eV, and 0.80 eV by this rule, whose mean error was 0.50 eV (77% of the rises' mean size). 40% of those layers were of O, CO, Cl or F, and 75% on pure metals. A full layer can jam, since a step's products need their whole size in it, which can give a false lack of growth. Growth can be very sensitive to those sizes: making one residue 7% smaller cut one cycle's a hundredfold, and giving fragments that differ only in H their own sizes, in place of one, moved some onsets by over 200 K, in several functionals alike. The model also assumes that H crowds only H, that bare metal atoms crowd only each other, that a co-reactant's own O, N, halogen, Si, B, Al or Zn species crowd only each other (but for O beside a halide or oxide precursor), and that all the rest crowd each other. In DFT's layers those groups do crowd each other. The assumption stands in for a real layer's defects and for reactions on top of it, so the groups' amounts can add up to more than a real face holds. One further run has a single group. Where a layer was calculated in two cells, and its lone fragment binds more strongly in the wider one than in the narrower, that gain is left out, as is any smaller repulsion."}, "checks_against_measurements": ["This model missed our pass mark against published processes (70% of each outcome right, and temperatures within 50 K, better than guessing their median and 75% in order). So did an earlier version, whose cases guided its changes. It ran at its own doses, on flat faces, and is fitted to no case, but wasn't built blind to any. Growth counted, self-limited or not, at any temperature that the paper tried, unless one foreign solid stayed favoured. The figures are rev-vdW-DF2's. Its new cases are too few for a pass. Of 6 processes that grew the metal, it grew it in 3, but all of those are just old cases with one more dose. In 6 that grew an oxide or a nitride, it grew no metal, but nothing else either. For 7 precursors, its temperatures of decomposition were a mean 219 K from the published ones (42% of the absolute temperature; +162 K with its sign), or 120 K (23%; +40 K) if their carbon can become graphite, against 85 K for guessing their median. Many of the published ones are only upper bounds, and one is disputed. On the old cases, which are no test of the changes, it grew the metal in 19 of the 24 that did (RPBE in 4, and rev-vdW-DF2 in 2 if every adsorbate crowds every other), and wrongly in 3 of the 11 that didn't. It was off by 78 K (16%; +58 K) in 18 lowest reported temperatures of growth, against 47 K for guessing, and by 267 K (50%; +255 K) in 8 of decomposition, or 126 K (24%; +37 K) with graphite, against 86 K. Temperatures outside 50 to 650 °C count as those ends, and without graphite 9 of the 15 precursors didn't decompose below 650 °C. Most of the processes that grew the metal burn the ligands of Ru, Rh or Ir, and none confirms the model's growth from a chloride, or of a silicide or an aluminide.", "The model also missed our pass mark on published processes for Co, Cu, Ni, Pt, W and four nitrides, with no silicide or aluminide among them. They were listed beforehand, but the model was then changed after runs on closely related cycles, and a few weren't calculated. In rev-vdW-DF2 it grew the metal in 13 of 15 that did (7 if every adsorbate crowds every other, and 4 in RPBE), though two of those were only a Cu precursor's own decomposition. The count stayed at 13 until more of nitrogen's steps were added, which made it 14, but that came after these results had been seen, so the gain is no test. It grew the metal in just 2 of 12 more that had been set aside as poorer tests. It grew a conducting nitride in 2 of 10 that did, and only from 450 °C. Of 28 that gave an oxide, another nitride or nothing, it wrongly grew the conductor in 11 (4 with that crowding), and nothing in 14. With O₂ or O₃ as the only co-reactant, all 12 processes of Co, Cu, Ni and W really gave oxides, but it gave the metal in 7. It was off by a mean 122 K (23% of the absolute temperature; +89 K with its sign) in 11 lowest reported temperatures of growth, most of all on the nitrides, against 79 K for guessing their median. In 11 temperatures of decomposition, many only bounds and none on Cu or Ni, it was off by 264 K (51%; +264 K), or 135 K (26%; +84 K) with graphite, against 66 K. Those figures count as 650 °C the 2 that didn't grow below that, and the 7 that didn't decompose (1 with graphite).", "Against the tabulated enthalpies of 26 whole reactions of 12 precursors (halides, carbonyls and RuO₄), for each molecule of precursor, the mean absolute error was 1.57 eV (47% of the mean size) in rev-vdW-DF2, 1.59 (47%) in r²SCAN+rVV10, 1.94 (57%) in optB88-vdW and 1.76 (52%) in RPBE. Every one was too far uphill in every method, so the methods' spread doesn't show this error. VASP repeated three of them in all but RPBE, and was a further 0.05 to 0.36 eV uphill (2% to 13% of the error). In rev-vdW-DF2, 93 differences between them of over 0.3 eV (5.1 on average) were 15% off, and 95% had the right sign. So rev-vdW-DF2 missed our pass mark (0.5 eV and 15%). For 3 that burn two precursors' ligands, the mean absolute error was 5.53 eV (8.9% of the mean size) in rev-vdW-DF2, 4.46 (7.1%) in r²SCAN+rVV10, 5.67 (9.1%) in optB88-vdW and 4.88 (7.8%) in RPBE. So rev-vdW-DF2 missed our pass mark (the same).", "Against 15 barriers of small molecules on Ru, Rh, Ir and NiAl, derived from measurements (three are those of functionals that match molecular beams, one of them RPBE), the mean absolute error was 0.41 eV (46% of the mean size) in rev-vdW-DF2, 0.50 (55%) in r²SCAN+rVV10, 0.35 (39%) in optB88-vdW and 0.16 (18%) in RPBE. On average rev-vdW-DF2 put the 7 from the gas 0.56 eV (77%) too low, the 5 splittings on the surface 0.29 eV (31%) too low and the 3 recombinations 0.28 eV (22%) too high. In rev-vdW-DF2, 29 differences between them of over 0.2 eV (0.87 on average) were 58% off, and 86% had the right sign. So rev-vdW-DF2 missed our pass mark (0.2 eV and 25%, with differences under 50% off and 85% right in sign). RPBE met it. Trends between faces are barely tested. No measured case had a halogen, a precursor or a large ligand, or was on Mo or a silicide.", "Against 9 binding energies of H, O and small molecules on Ru, Rh and Ir, derived from measurements, the mean absolute error was 0.33 eV (29% of the mean size) in rev-vdW-DF2, 0.49 (43%) in r²SCAN+rVV10, 0.33 (29%) in optB88-vdW and 0.29 (25%) in RPBE. In rev-vdW-DF2, all of them were too strong. RPBE's error is mostly that of NH₃ and two alkanes, which it binds too weakly or not at all. In rev-vdW-DF2, 7 differences between them of over 0.2 eV (0.61 on average) were 25% off, and 100% had the right sign. So rev-vdW-DF2 missed our pass mark (0.2 eV and 25%, with differences under 50% off and 85% right in sign). Trends between faces are barely tested. No measured case had a halogen, a precursor or a large ligand, or was on Mo or a compound."], "this_network": {"fragments": 100, "steps": {"with a saddle": 144, "with no saddle on their lowest proposed path": 6, "with an estimated top": 6, "dropped, since a fragment of theirs falls apart by itself": 2, "left out for want of a value": 3}, "layers": 22, "left_out": ["AlCl* + H* → Al* + HCl*", "Ni(dmap)* + H* → Ni* + Hdmap*", "Ni(dmap)2* + H* → Ni(dmap)* + Hdmap*"]}, "how_steps_are_given": "Each functional's list is the reaction energy and the barrier (electronic, in eV), and log10 of the rate constant per second at 200, 300 and 400 °C. All are for the bare face, and count from reactants that lie apart, so crowding changes them. A rate is the constant times each reactant's coverage, and a landing's is for one site at its dose's pressure. The bonds and the prefactor are rev-vdW-DF2's, and the prefactor goes with the electronic barrier at 300 °C. The lists of fastest steps rank only scissions, chosen transfers and desorption, and not additions or most other reverse steps, which may be faster.", "cycle": {"simulation": "rev-vdW-DF2's at 50 °C", "outcome": "unlimited growth, off the film's composition, with solid Al2O3 favoured", "its last cycle's balance for each Ni atom, to two figures, without traces but with side reactions, which an endless supply of gas can make huge": "Ni(dmap)2(g) + 0.93 Al(CH3)2Cl(g) → Ni(s) + 0.45 Al(CH3)3(g) + 0.46 Al(CH3)Cl2(g) + 2 CH3N(CH3)CH2C(CH3)O(g) + 0.98 H2(g)", "doubt": "For its gases to leave at 50 °C, the model's crowding has to weaken their binding: CH3N(CH3)CH2C(CH3)O's by at least 1.9 eV and Al(CH3)Cl2's by at least 1.3 eV. On a real face they may stay, or react in another way.", "route": "One closed route along that cycle's net flows, for one unit of Ni. Others run beside it, so its net reaction needn't be the balance. On balance this route takes up no Al(CH3)2Cl and H2.", "net": {"reaction": "Ni(dmap)2(g) → Ni(s) + 2 CH3N(CH3)CH2C(CH3)O(g) + H2(g)", "electronic energy, and free energy at 200, 300 and 400 °C with each gas at 1 bar, in eV": {"rev-vdW-DF2": [1.03, -1.21, -1.61, -2.01], "r²SCAN+rVV10": [1.39, -0.84, -1.24, -1.64], "optB88-vdW": [1.13, -1.11, -1.51, -1.9], "RPBE": [0.17, -2.07, -2.47, -2.86]}, "agreement": "The functionals agree on the sign at 300 °C, where they differ by up to 1.23 eV, or 72% of its mean size.", "by_other_methods": {"about": "Enthalpy at 298 K, partly from measurement. The gases and the solid's free atoms are in each method, in Gaussians, with rev-vdW-DF2's vibrations. The atoms condense by their elements' measured enthalpies of sublimation (CRC Handbook, 2000), and a compound forms from its elements in rev-vdW-DF2. It has no spin–orbit coupling, whose lowering of a heavy atom would put deposition further downhill. No rate or simulation uses it. Against the tabulated enthalpies of 12 reductions of gaseous halides and oxides by H₂, the mean absolute error was 0.46 eV (20% of the mean size) in ωB97M-V, 0.55 (23%) in ωB97M(2) and 0.35 (15%) in CCSD(T). So ωB97M-V missed our pass mark (0.5 eV and 15%). On the 26 reactions by which the slabs' methods were checked, the mean absolute error was 0.72 eV (21% of the mean size) in ωB97M-V, 0.85 (25%) in ωB97M(2) and 0.32 (9.4%) in CCSD(T). On the 3 that burn ligands, the mean absolute error was 1.68 eV (2.7% of the mean size) in ωB97M-V, 1.68 (2.7%) in ωB97M(2) and 0.32 (2.1%) in CCSD(T) (on the 1 that gave a value). No scored case had Rh or Ir. The double hybrid ωB97M(2) can break down on Ni and Co complexes: it gives 4.0 eV for Ni(CO)4 → Ni + 4 CO, over twice CCSD(T)'s 1.9. No scored case had Co.", "enthalpy_at_25_°C_eV": {"CCSD(T)": 1.46, "ωB97M-V": 0.66, "ωB97M(2)": 1.64}}}, "doses": [{"dose": "Ni(dmap)2", "sum": "Ni(dmap)2(g) → Ni(s) + 2 CH3N(CH3)CH2C(CH3)O(g) + H2(g)", "steps": [{"step": "Ni(dmap)2(g) → Ni(dmap)2*", "rev-vdW-DF2": [-5.77, 0.0, 3.7, 3.7, 3.6], "r²SCAN+rVV10": [-5.92, 0.0, 3.7, 3.7, 3.6], "optB88-vdW": [-5.98, 0.0, 3.7, 3.7, 3.6], "RPBE": [-3.58, 0.0, 3.7, 3.7, 3.6]}, {"step": "Ni(dmap)2* → Ni(dmap)* + dmap*", "rev-vdW-DF2": [-0.78, 0.18, 11.1, 11.4, 11.6], "r²SCAN+rVV10": [-0.75, 0.26, 10.2, 10.7, 11.0], "optB88-vdW": [-0.75, 0.17, 11.1, 11.4, 11.6], "RPBE": [-0.98, 0.11, 11.8, 12.0, 12.1], "bonds_at_the_saddle": "Ni–O 3.02 Å", "log10_prefactor": 12.9}, {"step": "Ni(dmap)* → Ni* + dmap*", "rev-vdW-DF2": [0.17, 0.67, 6.5, 7.6, 8.5], "r²SCAN+rVV10": [0.3, 0.75, 5.6, 7.0, 7.9], "optB88-vdW": [0.14, 0.62, 6.9, 8.1, 8.8], "RPBE": [0.19, 0.61, 7.0, 8.1, 8.9], "bonds_at_the_saddle": "Ni–N 2.76 Å", "log10_prefactor": 13.5}, {"step": "dmap* → CH3N(CH3)CH2C(CH3)O* + H*", "times": "2", "rev-vdW-DF2": [-0.3, 0.93, 5.2, 6.6, 7.6], "r²SCAN+rVV10": [-0.31, 1.0, 4.4, 6.0, 7.1], "optB88-vdW": [-0.35, 0.93, 5.1, 6.5, 7.5], "RPBE": [-0.16, 0.95, 5.0, 6.4, 7.4], "bonds_at_the_saddle": "C–H 2.03 Å", "log10_prefactor": 14.7}, {"step": "CH3N(CH3)CH2C(CH3)O* → CH3N(CH3)CH2C(CH3)O(g)", "times": "2", "rev-vdW-DF2": [3.38, 3.38, -14.8, -8.6, -4.4], "r²SCAN+rVV10": [3.63, 3.63, -17.5, -10.9, -6.3], "optB88-vdW": [3.51, 3.51, -16.2, -9.8, -5.4], "RPBE": [1.82, 1.82, 1.8, 5.0, 7.3], "log10_prefactor": 21.1}, {"step": "2 H* → H2*", "rev-vdW-DF2": [1.0, 1.2, 0.7, 2.9, 4.5], "r²SCAN+rVV10": [1.13, 1.35, -0.9, 1.6, 3.4], "optB88-vdW": [1.07, 1.28, -0.2, 2.2, 3.9], "RPBE": [0.84, 1.16, 1.1, 3.3, 4.8], "bonds_at_the_saddle": "H–H 0.83 Å", "log10_prefactor": 13.5}, {"step": "H2* → H2(g)", "rev-vdW-DF2": [0.04, 0.04, 11.3, 11.2, 11.1], "r²SCAN+rVV10": [0.03, 0.03, 11.4, 11.3, 11.2], "optB88-vdW": [0.05, 0.05, 11.2, 11.1, 11.0], "RPBE": [0.0, 0.0, 11.7, 11.5, 11.4], "log10_prefactor": 11.5}, {"step": "Ni* → Ni(s)", "reaction_energy_eV": {"rev-vdW-DF2": 0.21, "r²SCAN+rVV10": -0.05, "optB88-vdW": 0.28, "RPBE": 0.38}}]}]}, "competing_reactions": {"fastest_steps_of_each_reactant_and_ligand": {"Ni(dmap)2*": [{"step": "Ni(dmap)2* → Ni(dmap)* + dmap*", "values": "as above"}, {"step": "Ni(dmap)2* → Ni(CH3N(CH3)CH2C(CH3)O)(dmap)* + H*", "rev-vdW-DF2": [0.04, 1.18, 2.6, 4.5, 5.8], "r²SCAN+rVV10": [0.02, 0.89, 5.7, 7.0, 8.0], "optB88-vdW": [-0.01, 1.17, 2.7, 4.6, 5.9], "RPBE": [0.24, 1.29, 1.5, 3.5, 5.0], "bonds_at_the_saddle": "C–H 1.96 Å", "log10_prefactor": 14.9}, {"step": "Ni(dmap)2* → Ni(dmap)2(g)", "rev-vdW-DF2": [5.77, 5.77, -42.0, -31.5, -24.1], "r²SCAN+rVV10": [5.92, 5.92, -43.6, -32.8, -25.2], "optB88-vdW": [5.98, 5.98, -44.3, -33.4, -25.7], "RPBE": [3.58, 3.58, -18.7, -12.2, -7.6], "log10_prefactor": 19.3}], "Al(CH3)2Cl*": [{"step": "Al(CH3)2Cl* → Al(CH3)Cl* + CH3*", "rev-vdW-DF2": [-0.46, 0.0, 12.4, 12.3, 12.3], "r²SCAN+rVV10": [-0.4, 0.02, 12.2, 12.2, 12.2], "optB88-vdW": [-0.49, 0.0, 12.4, 12.4, 12.4], "RPBE": [-0.6, 0.0, 12.4, 12.3, 12.4], "bonds_at_the_saddle": "Al–C 2.42 Å", "log10_prefactor": 12.3}, {"step": "Al(CH3)2Cl* → Al(CH3)2* + Cl*", "rev-vdW-DF2": [-0.19, 0.16, 11.1, 11.4, 11.6], "r²SCAN+rVV10": [-0.22, 0.19, 10.8, 11.1, 11.4], "optB88-vdW": [-0.14, 0.17, 11.1, 11.4, 11.6], "RPBE": [-0.27, 0.14, 11.4, 11.6, 11.8], "bonds_at_the_saddle": "Al–Cl 3.12 Å", "log10_prefactor": 12.8}, {"step": "Al(CH3)2Cl* → Al(CH3)2Cl(g)", "rev-vdW-DF2": [1.97, 1.97, -2.6, 0.9, 3.4], "r²SCAN+rVV10": [2.16, 2.16, -4.6, -0.7, 2.0], "optB88-vdW": [2.01, 2.01, -3.0, 0.6, 3.1], "RPBE": [1.07, 1.07, 7.0, 8.8, 10.1], "log10_prefactor": 18.2}], "H2*": [{"step": "H2* → H2(g)", "values": "as above"}, {"step": "H2* → 2 H*", "rev-vdW-DF2": [-1.0, 0.2, 8.2, 8.5, 8.6], "r²SCAN+rVV10": [-1.13, 0.22, 7.9, 8.3, 8.5], "optB88-vdW": [-1.07, 0.22, 8.0, 8.3, 8.5], "RPBE": [-0.84, 0.32, 6.9, 7.4, 7.7], "bonds_at_the_saddle": "H–H 0.83 Å", "log10_prefactor": 10.2}], "dmap*": [{"step": "dmap* → CH3N(CH3)CH2C(CH3)O* + H*", "values": "as above"}], "CH3*": [{"step": "CH3* → CH2* + H*", "rev-vdW-DF2": [-0.2, 1.3, -0.3, 1.8, 3.4], "r²SCAN+rVV10": [-0.18, 1.35, -0.9, 1.4, 2.9], "optB88-vdW": [-0.26, 1.34, -0.7, 1.5, 3.0], "RPBE": [-0.08, 1.41, -1.5, 0.8, 2.5], "bonds_at_the_saddle": "C–H 1.59 Å", "log10_prefactor": 13.2}, {"step": "CH3* → CH3(g)", "rev-vdW-DF2": [2.71, 2.71, -12.1, -7.3, -4.0], "r²SCAN+rVV10": [2.61, 2.61, -11.1, -6.5, -3.3], "optB88-vdW": [2.72, 2.72, -12.2, -7.4, -4.1], "RPBE": [2.31, 2.31, -7.9, -3.9, -1.0], "log10_prefactor": 16.5}]}, "the_precursor_alone": {"about": "One dose and purge of the precursor on the clean face at 400 °C, in rev-vdW-DF2's simulation.", "gases_given_off_less_taken_up_per_nm2": {"CH3N(CH3)CH2C(CH3)O(g)": 250000, "H2(g)": 120000, "Ni(dmap)2(g)": -120000, "CH3CCH(g)": 11, "CH3NCH2(g)": 10, "HCN(g)": 0.85, "Hdmap(g)": 0.76}, "left_on_each_nm2": {"Ni*": 12, "O*": 11, "Al(dmap)*": 1.2, "C*": 0.2}, "one_of_its_routes": "Ni(dmap)2(g) → Ni(s) + 2 CH3N(CH3)CH2C(CH3)O(g) + H2(g)", "steps": [{"step": "Ni(dmap)2(g) → Ni(dmap)2*", "values": "as above"}, {"step": "Ni(dmap)2* → Ni(dmap)* + dmap*", "values": "as above"}, {"step": "Ni(dmap)* → Ni* + dmap*", "values": "as above"}, {"step": "dmap* → CH3N(CH3)CH2C(CH3)O* + H*", "times": "2", "values": "as above"}, {"step": "CH3N(CH3)CH2C(CH3)O* → CH3N(CH3)CH2C(CH3)O(g)", "times": "2", "values": "as above"}, {"step": "2 H* → H2*", "values": "as above"}, {"step": "H2* → H2(g)", "values": "as above"}, {"step": "Ni* → Ni(s)", "values": "as above"}]}, "by_thermodynamics": {"about": "Each reactant's most favourable overall reaction by itself or with the film, whatever its rate, among the calculated solids and this network's gases, by rev-vdW-DF2's free energy at 300 °C.", "Ni(dmap)2": {"reaction": "59/6 NiAl(s) + Ni(dmap)2(g) → 13/6 Ni5Al3(s) + 2/3 Al2O3(s) + 2 AlN(s) + 4 C(s) + 6 CH4(g)", "electronic energy, and free energy at 200, 300 and 400 °C with each gas at 1 bar, in eV": {"rev-vdW-DF2": [-13.18, -16.65, -17.25, -17.84], "r²SCAN+rVV10": [-13.57, -17.03, -17.64, -18.23], "optB88-vdW": [-14.14, -17.61, -18.21, -18.8], "RPBE": [-12.12, -15.58, -16.19, -16.78]}, "agreement": "The functionals agree on the sign at 300 °C, where they differ by up to 2.02 eV, or 12% of its mean size."}, "Al(CH3)2Cl": {"reaction": "4/3 NiAl(s) + Al(CH3)2Cl(g) → 2/3 Ni2Al3(s) + 1/3 AlCl3(s) + 1/2 C(s) + 3/2 CH4(g)", "electronic energy, and free energy at 200, 300 and 400 °C with each gas at 1 bar, in eV": {"rev-vdW-DF2": [-1.4, -1.21, -1.17, -1.13], "r²SCAN+rVV10": [-1.47, -1.28, -1.24, -1.2], "optB88-vdW": [-1.41, -1.22, -1.18, -1.15], "RPBE": [-0.9, -0.7, -0.67, -0.63]}, "agreement": "The functionals agree on the sign at 300 °C, where they differ by up to 0.57 eV, or 54% of its mean size."}, "H2": "none"}, "decomposition_in_the_gas": {"method": "Single points in Gaussian bases in our DFT code, on PBE0-D3(BJ) structures, for the single steps that a search with the learned potential OrbMol-v2 found likeliest. Saddles have transition-state theory's rates, and bonds that break without one a ceiling, from rejoining at every collision. The rates are for 10 Pa of the vapour in 100 Pa of N2, and are forward ones alone, so less is lost where the products rejoin. Surfaces, chains and routes of several steps aren't counted, and can be far faster. Against 5 measured rates of silanes' and aluminium alkyls' eliminations at high pressure, the rates were off by a mean factor of 18.1 in ωB97M-V, 19.8 in PBE0-D3(BJ) and 86.0 in r²SCAN-D4. As free-energy barriers, in ωB97M-V, 8 differences between them of over 0.2 eV (0.68 on average) were 29% off, and 100% had the right sign. So ωB97M-V missed our pass mark (tenfold, with differences under 50% off and 85% right in sign). No transition metal's rate was checked, nor the slowing at low pressure. These rates aren't in the simulation.", "Ni(dmap)2": {"fastest_at_400_°C": "Ni(dmap)2 → NiH(dmap) + CH3N(CH3)CH2C(CH3)O", "doubts": ["Some of these results are doubtful; see the notes after them."], "log10 of the calculated channels' forward rate per second at 200, 300 and 400 °C": {"ωB97M-V": [-4.7, -1.4, 0.9], "PBE0-D3(BJ)": [-3.3, -0.3, 1.9], "r²SCAN-D4": [-3.3, 0.2, 2.5], "ωB97M(2)": [-8.7, -3.2, 0.1], "CCSD(T)": [-6.8, -1.6, 0.8]}, "notes_on_the_results": {"doubts": ["The total lacks Ni(dmap)2 → Ni(dmap)(CH3) + CH3N(CH3)CH2CHO, which has no rate but may be faster.", "The fastest channel, Ni(dmap)2 → NiH(dmap) + CH3N(CH3)CH2C(CH3)O, needs a change of spin, so its real rate may be lower by many powers of ten.", "ωB97M-V's energy of Ni(dmap)2 → NiH(dmap) + CH3N(CH3)CH2C(CH3)O is 44 kJ/mol below CCSD(T)'s 293 (both electronic), so the main value is unsure.", "The energy of Ni(dmap)2 → NiH(dmap) + CH3N(CH3)CH2C(CH3)O by ωB97M(2) lies 49 kJ/mol outside the other functionals' 243 to 262 (all electronic). Either side may be wrong."]}}, "Al(CH3)2Cl": {"fastest_at_400_°C": "Al(CH3)2Cl → Al(CH3)Cl + CH3", "doubts": ["Some of these results are doubtful; see the notes after them."], "log10 of a ceiling on the calculated channels' forward rate per second at 200, 300 and 400 °C": {"ωB97M-V": [-21.8, -14.8, -9.9], "PBE0-D3(BJ)": [-19.4, -12.7, -8.2], "r²SCAN-D4": [-18.0, -11.5, -7.2], "ωB97M(2)": [-21.3, -14.4, -9.6], "CCSD(T)": [-20.6, -13.8, -9.1]}, "notes_on_the_results": {"doubts": ["The splitting of Al2(CH3)4Cl2 isn't counted as decomposition. In ωB97M-V, 0.942% of the formula units in 10 Pa are single Al(CH3)2Cl at 100 °C, and 100% at 400 °C. The total lacks their reactions with each other, and the oligomers' own channels."]}}, "H2": {"fastest_at_400_°C": "H2 → 2 H", "log10 of a ceiling on the calculated channels' forward rate per second at 200, 300 and 400 °C": {"ωB97M-V": [-39.8, -31.6, -25.8], "PBE0-D3(BJ)": [-38.0, -30.1, -24.5], "r²SCAN-D4": [-39.4, -31.3, -25.6], "ωB97M(2)": [-39.8, -31.6, -25.8], "CCSD(T)": [-40.2, -31.9, -26.1]}}}}, "simulated_growth": {"about": "Simulated every 25 °C. Growth is the metal's atoms a nm² in the last cycle, and counts from 0.15. It's unlimited, as in chemical vapour deposition, if it's over 30 or if a dose of the precursor by itself still deposits over a quarter as much after 200 to 1,900 s of it, on the shared steps, which lack any traps or routes that this cycle's add. That deposit may then still be changing, by tenfold or more. What one reactant deposits otherwise is named at about that share, and etching is a net loss of the metal. Such rates assume an endless supply of gas. Self-limited growth needn't be saturated, since the cycle may clear the residues that stop a reactant by itself. A window is where growth is self-limited, the metal's share of the deposit is within 9 at.% of the film's, the precursor doesn't go on depositing with its residues, and no foreign solid is named. One is named only if it's favoured at the end of every dose (in unlimited growth, of the precursor's), among the elements and the incomplete set of compounds, nearly all binary, that were calculated. The face also has to hold over one atom a nm² of each of its foreign elements, even if only in whole ligands, so a solid may be favoured within a window too. Of several, the one that gains most for each of its atoms is named, though another may be more stable. All four functionals put every checked deposition from a halide, a carbonyl or RuO4 too far uphill, by about half of its enthalpy's mean size, so a lack of growth, or etching, may be false even where they agree.", "doubt": "Any metal from the precursor by itself grows at this compound face's rates, though it would soon cover the face, so such growth may be false. As the precursor lands, a ligand already lets go of much of its hold on the metal, so its binding includes that, and its first barriers aren't those of the whole molecule. Whether a search finds such a form is partly chance, and can make similar precursors' binding differ by over 2 eV. The precursor's carbon has no sink in the model's main runs, so any that stays shuts the face, and limits the growth by assumption. A lack of deposition by the precursor alone, or a window's upper end, is therefore no sign that it's stable. In the other limit, if its carbon can also become graphite with no barrier, which may be too easy, the precursor alone first goes on depositing at 50 °C in rev-vdW-DF2. Only bare C atoms and chains become graphite, so any other fragments can jam the face, and delay that by over 100 K. Near or below the simulated amounts of O*, DFT's layers rebuild the face or react, so their saturation is unsure, and a real face may go on reacting.", "rev-vdW-DF2": {"outcomes": {"50 °C": "unlimited growth, off the film's composition, with solid Al2O3 favoured", "75 to 125 °C": "unlimited growth, off the film's composition, with solid C favoured", "150 to 200 °C": "no growth of NiAl, with solid C favoured", "225 to 275 °C": "unlimited growth, off the film's composition, with solid C favoured", "300 to 550 °C": "unlimited growth, off the film's composition", "575 °C": "unlimited growth, off the film's composition; a dose converts or removes nearly all of the main solid within reach, so the amounts may depend on that assumed depth", "600 to 650 °C": "unlimited growth; a dose converts or removes nearly all of the main solid within reach, so the amounts may depend on that assumed depth"}, "°C": [100, 150, 200, 250, 300, 350, 400], "Ni in a cycle": [16, 0, 0.045, 21000, 92000, 130000, 120000], "Al in a cycle": [0.017, 0, 0.14, 2.5, 20, 110, 450], "Ni from the precursor alone, with no sink for its carbon": [210, 240, 2000, 12000, 70000, 100000, 18000], "Ni from the precursor alone, if its residues can form solids, and its carbon graphite, with no barrier": [210, 240, 2000, 12000, 70000, 100000, 18000], "atoms from Al(CH3)2Cl alone, in one dose after a long exposure of the clean face": [0, 0, 0, 0, 0.42, 3.4, 31], "still_changing_in_the_last_cycle": "100 to 125, 200 and 250 to 300 °C", "earlier_cycles_that_did_grow_where_the_last_doesn't,_if_ten_or_more": {"150 °C": 33, "175 °C": 13, "200 °C": 36}, "C left in broken ligands by its first dose": [0.1, 6.2, 9.6, 8.3, 7.2, 3.3, 0.29]}, "r²SCAN+rVV10": {"outcomes": {"50 °C": "unlimited growth, off the film's composition", "75 to 150 °C": "unlimited growth, off the film's composition, with solid C favoured", "175 °C": "no growth of NiAl, with solid C favoured", "200 to 325 °C": "unlimited growth, off the film's composition, with solid C favoured", "350 to 475 °C": "unlimited growth, off the film's composition, with solid Al2O3 favoured", "500 to 550 °C": "unlimited growth, with solid Al2O3 favoured; a dose converts or removes nearly all of the main solid within reach, so the amounts may depend on that assumed depth", "575 to 650 °C": "unlimited growth, off the film's composition, with solid Al2O3 favoured; a dose converts or removes nearly all of the main solid within reach, so the amounts may depend on that assumed depth; the co-reactant by itself, from the clean face, goes on depositing its own metal"}, "°C": [100, 150, 200, 250, 300, 350, 400], "Ni in a cycle": [3.3, 12, 48, 4100, 43000, 99000, 120000], "Al in a cycle": [0.06, 0.018, 0.6, 24, 340, 2700, 8700], "Ni from the precursor alone, with no sink for its carbon": [13, 28, 190, 4500, 50000, 31000, 9600], "Ni from the precursor alone, if its residues can form solids, and its carbon graphite, with no barrier": [13, 28, 190, 4500, 50000, 31000, 9600], "atoms from Al(CH3)2Cl alone, in one dose after a long exposure of the clean face": [0, 0, 0, 0.078, 12, 88, 450], "still_changing_in_the_last_cycle": "50, 125 to 150 and 275 to 350 °C", "earlier_cycles_that_did_grow_where_the_last_doesn't,_if_ten_or_more": {"175 °C": 67}, "C left in broken ligands by its first dose": [0.046, 3.1, 9.4, 8.6, 7.8, 4.7, 0.021]}, "optB88-vdW": {"outcomes": {"50 to 125 °C": "unlimited growth, off the film's composition, with solid C favoured", "150 to 175 °C": "no growth of NiAl, with solid C favoured", "200 °C": "unlimited growth, off the film's composition, with solid C favoured", "225 °C": "no growth of NiAl, with solid C favoured", "250 to 275 °C": "unlimited growth, off the film's composition, with solid C favoured", "300 to 550 °C": "unlimited growth, off the film's composition, with solid Al2O3 favoured", "575 °C": "unlimited growth, off the film's composition, with solid Al2O3 favoured; a dose converts or removes nearly all of the main solid within reach, so the amounts may depend on that assumed depth", "600 °C": "unlimited growth; a dose converts or removes nearly all of the main solid within reach, so the amounts may depend on that assumed depth", "625 °C": "unlimited growth, with solid C favoured; a dose converts or removes nearly all of the main solid within reach, so the amounts may depend on that assumed depth", "650 °C": "unlimited growth; a dose converts or removes nearly all of the main solid within reach, so the amounts may depend on that assumed depth"}, "°C": [100, 150, 200, 250, 300, 350, 400], "Ni in a cycle": [18, 0, 0.22, 5900, 29000, 83000, 120000], "Al in a cycle": [0.033, 0, 0.14, 2.0, 17, 79, 300], "Ni from the precursor alone, with no sink for its carbon": [23, 82, 900, 6600, 30000, 31000, 8000], "Ni from the precursor alone, if its residues can form solids, and its carbon graphite, with no barrier": [23, 82, 900, 6500, 30000, 31000, 8000], "atoms from Al(CH3)2Cl alone, in one dose after a long exposure of the clean face": [0, 0, 0, 0, 0.49, 3.9, 21], "still_changing_in_the_last_cycle": "50, 100 to 150, 200 and 275 to 300 °C", "earlier_cycles_that_did_grow_where_the_last_doesn't,_if_ten_or_more": {"150 °C": 95, "175 °C": 27, "225 °C": 22}, "C left in broken ligands by its first dose": [2.1, 11, 9.6, 9.1, 3.8, 0.44, 0.46]}, "RPBE": {"outcomes": {"50 to 125 °C": "no growth of NiAl", "150 to 200 °C": "no growth of NiAl, with solid C favoured", "225 °C": "unlimited growth, with solid C favoured", "250 °C": "unlimited growth, off the film's composition, with solid C favoured", "275 to 400 °C": "unlimited growth, off the film's composition, with solid C favoured; the precursor by itself deposits more if its residues can form Ni3C (which is unstable to its elements at 300 °C, and so stands for an impure film)", "425 °C": "unlimited growth, off the film's composition, with solid C favoured", "450 to 650 °C": "unlimited growth, off the film's composition"}, "°C": [100, 150, 200, 250, 300, 350, 400], "Ni in a cycle": [0.088, 0.11, 0.057, 13, 280, 5200, 54000], "Al in a cycle": [0, 0, 0.059, 8.6, 69, 560, 2500], "Ni from the precursor alone, with no sink for its carbon": [0.05, 1.0, 9.2, 140, 1900, 3100, 3500], "the same if its residues can form solids": [0.05, 1.0, 9.4, 170, 2500, 17000, 16000], "Ni from the precursor alone, if its residues can form solids, and its carbon graphite, with no barrier": [0.05, 1.0, 8.7, 120, 1500, 8100, 15000], "atoms from Al(CH3)2Cl alone, in one dose after a long exposure of the clean face": [0.012, 0, 0.025, 0.064, 3.6, 28, 120], "still_changing_in_the_last_cycle": "125 to 200 and 375 °C", "earlier_cycles_that_did_grow_where_the_last_doesn't,_if_ten_or_more": {"100 °C": 10, "125 °C": 83, "150 °C": 34, "175 °C": 73, "200 °C": 59}, "C left in broken ligands by its first dose": [0.067, 5.0, 5.0, 4.1, 3.4, 3.0, 1.6], "at_200_°C_where_the_cycles_give_no_growth": {"left_on_each_nm2": {"CH2*": 8.1, "Cl*": 2.0, "O*": 1.6, "Al(CH3)*": 1.0}, "most_limiting_step": "CH3* → CH3(g), in the dose and purge of Al(CH3)2Cl. Its barrier on the bare face is 2.31 eV. Made ten times faster both ways, it raises the growth a few cycles later from 0.054 to 0.12, the most of 9 tried that pile up no residue. Over the last 20 of 200 more cycles the mean growth is 0.42 with that haste, and 0.053 without."}}, "rev-vdW-DF2, if every adsorbate crowds every other": {"50 to 75 °C": "no growth of NiAl", "100 °C": "unlimited growth, off the film's composition, with solid Al2O3 favoured", "125 to 350 °C": "unlimited growth, off the film's composition, with solid C favoured", "375 to 650 °C": "unlimited growth, off the film's composition"}, "rev-vdW-DF2, if a metal atom can join or leave the film with one halogen, as at a kink": {"50 °C": "unlimited growth, off the film's composition, with solid Al2O3 favoured", "75 to 125 °C": "unlimited growth, off the film's composition, with solid C favoured", "150 to 200 °C": "no growth of NiAl, with solid C favoured", "225 to 275 °C": "unlimited growth, off the film's composition, with solid C favoured", "300 to 550 °C": "unlimited growth, off the film's composition", "575 °C": "unlimited growth, off the film's composition; a dose converts or removes nearly all of the main solid within reach, so the amounts may depend on that assumed depth", "600 to 650 °C": "unlimited growth; a dose converts or removes nearly all of the main solid within reach, so the amounts may depend on that assumed depth"}}, "one_simulated_cycle": {"about": "Cycle 100 of rev-vdW-DF2's simulation at 50 °C, on each nm². Only the largest amounts are given.", "doses": [{"dose": "Ni(dmap)2", "gases_given_off_less_taken_up": {"CH3N(CH3)CH2C(CH3)O(g)": 11, "Ni(dmap)2(g)": -5.5, "H2(g)": 5.2, "CH4(g)": 0.1, "Hdmap(g)": 0.0092}, "left_after_its_purge": {"Ni*": 12, "H*": 6.2, "CH3*": 4.8, "Cl*": 2.6, "NiCl2*": 2.5, "Ni(dmap)*": 1.1}, "change_in_solids": {"Ni(s)": 5.4}}, {"dose": "Al(CH3)2Cl", "gases_given_off_less_taken_up": {"Al(CH3)2Cl(g)": -5.1, "Al(CH3)Cl2(g)": 2.5, "Al(CH3)3(g)": 2.5, "H2(g)": 0.27, "Al(dmap)(CH3)2(g)": 0.087, "Al(dmap)Cl2(g)": 0.015}, "left_after_its_purge": {"Ni*": 12, "H*": 5.7, "CH3*": 4.9, "Cl*": 2.6, "NiCl2*": 2.5, "Ni(dmap)*": 1.0}, "change_in_solids": {"Ni(s)": 0.1}}, {"dose": "H2", "gases_given_off_less_taken_up": {"H2(g)": -0.11}, "left_after_its_purge": {"Ni*": 12, "H*": 5.9, "CH3*": 4.9, "Cl*": 2.6, "NiCl2*": 2.5, "Ni(dmap)*": 1.0}, "change_in_solids": {}}]}, "simulated_window_up_to_400_°C": {"rev-vdW-DF2": "none", "r²SCAN+rVV10": "none", "optB88-vdW": "none", "RPBE": "none", "agreement": "No functional has one.", "rev-vdW-DF2, if every adsorbate crowds every other": "none", "rev-vdW-DF2, if the steps whose tops weren't found have no barrier": "none", "rev-vdW-DF2, if a metal atom can join or leave the film with one halogen, as at a kink": "none"}}